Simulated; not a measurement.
{"formula": "Mg2Cu3", "space_group": "Cmce", "property": "orbital make-up of the electronic states", "method": {"name": "r²SCAN, with Löwdin's projections of the states", "program": "our DFT code", "known_error": "In our tests on 61 crystals, our DFT code and VASP agreed within 0.05 eV on a centre and 1 point on a share nine times in ten, but another choice of orbitals often changes a share by 10 to 60% of itself, and typically moves a centre by 0.1 eV, or by 0.3 for an early metal's d and 0.7 for a metal's p."}, "notes": ["Our DFT code projects the states on free atoms' orbitals, made orthogonal by Löwdin's method, and our own script averages over energy, so counts and shares are approximate.", "A shell's centre is the mean energy of the middle 80% of its filled states, over all its element's atoms, and its marks are the means around their 10% and 90% points. Its count includes its share of the bonds, so a formally empty shell has one too.", "Energies are from the Fermi level, and states are counted down to −12 eV. A shell may have gaps between its marks, so its centre is a mean and needn't be a level. Weight in a distant band can pull a mark far out, and the centre too.", "Densities of states are of both spins, and are converged to about 5%, except beside narrow peaks and in dips. Those at the Fermi level are averaged over about 0.1 eV, so beside a steep edge they take in its tail."], "caution": "Some of these results are doubtful; see the notes after them.", "values": {"filled_shells": {"Cu 3d": {"electrons_per_atom": 9.8, "centre_eV": -3.21, "lower_mark_eV": -4.2, "upper_mark_eV": -2.2}}, "states_at_the_fermi_level_per_eV_per_atom": 0.36, "mean_states_per_eV_per_atom_in_ranges_from_the_fermi_level": {"−1.5 to 0 eV": 0.34, "−0.3 to 0 eV": 0.34, "0 to 0.3 eV": 0.36, "0 to 1.5 eV": 0.33}, "shares_at_the_fermi_level_percent": {"Cu 3d": 14, "the rest": 86}, "states_at_the_fermi_level_per_eV_per_atom_of_its_element": {"Cu 3d": 0.08}}, "structure": {"cell": {"a": 4.905, "b": 8.52, "c": 7.421}, "sites": [["Mg", "8f", 0, 0.1585, 0.4108], ["Cu", "4a", 0, 0, 0], ["Cu", "8e", 0.25, 0.4013, 0.25]], "relaxed_in": "r²SCAN", "starting_structure": "a calculated one from the Alexandria database"}, "ground_state": {"method": "r²SCAN", "program": "our DFT code", "energy_above_hull_meV_per_atom": 80, "magnetic_order": "none"}, "notes_on_the_results": {"notes": ["Within 1.5 eV of the Fermi level the density of states, per eV and atom and averaged over about 0.1 eV, is highest (0.38) at −1.35 eV. Within 1.5 eV of the Fermi level it is lowest (0.26) at +1.40 eV.", "The rest of the states lies in shells that aren't named, such as most elements' outer s, or in no orbital, as between the atoms. At the Fermi level it is so large that the named shells are a poor description. Most metals' empty p shells aren't projected on, so their neighbours' counts and shares take in part of that weight."]}, "run_times": {"this_property": ["Our DFT code, r²SCAN single point with density of states (10 atoms, 320 k-points, 2,304-point k-mesh for the density of states): 17 s on 16 vCPUs (AMD EPYC)."]}}